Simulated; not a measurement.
{"formula": "BaGeTeO6", "space_group": "P312", "property": "point defect", "of": {"defect": "Ge on Te's site"}, "method": {"name": "r²SCAN supercell at one k-point, searched from several starting structures in PBEsol, corrected for its size, and set against HSE06's band edges", "program": "VASP 6.6.1, with our DFT code for the band edges and the permittivity, and pydefect 0.10.1 for the correction"}, "notes": ["Charges from +2 to −2 were calculated, in a supercell of 72 atoms whose images lie 10.2 Å apart. There, at one mean-value k-point, away from Γ, VASP relaxed 20 defect structures with PBEsol, and then, with r²SCAN, the best at each charge that the defect held. A relaxation stops, often at its first step in the second functional, once it is predicted to gain under 4 meV more in the first or 8 meV in the second, and that gain is counted. One that runs out of steps may have up to 50 meV left. The size correction (after Kumagai and Oba) uses a static permittivity of 7.8 to 10.6 by axis.", "Each charge's spin was chosen at a k-point that splits degenerate levels, and in PBEsol unless another came close there, so a higher one may be the true one. This Ge has no valence electron left to give once the defect's charge is −2, so at +2 the further holes are on the host's atoms. Only the nearest neighbours are listed, so longer bonds may be left out. HSE06 often makes so wide a gap too narrow, by a few tenths of an eV or, in the widest, by over 2 eV, so levels may lie further from one edge or both than is given, and one just inside the true gap may be missed. The edges' error also passes into the formation energies of charged states, and of those with a shallow or localised carrier.", "The remaining notes are on the crystal's structure and ground state.", "The gap in r²SCAN is typically 20 to 30% too narrow, by our tests."], "caution": "Some of these results are doubtful; see the notes after them.", "structure": {"cell": {"a": 5.11, "c": 5.848}, "sites": [["Ba", "1a", 0, 0, 0], ["Ge", "1d", "1/3", "2/3", 0.5], ["Te", "1f", "2/3", "1/3", 0.5], ["O", "6l", 0.0039, 0.3885, 0.6856]], "relaxed_in": "r²SCAN", "starting_structure": "a calculated one, made by putting other elements into a structure from the Materials Project or the Crystallography Open Database and relaxing it with the learned potential PET-OMat"}, "values": {"host_band_gap_eV": 5.03, "stable_charges": null, "transition_levels": [{"charges": "0/-1", "above_valence_band_eV": 1.78, "below_conduction_band_eV": 3.24}, {"charges": "-1/-2", "above_valence_band_eV": 2.43, "below_conduction_band_eV": 2.6}], "formation_energy_with_fermi_level_at_valence_band_top_eV": {"0": 3.88, "-1": 5.67, "-2": 8.09}, "formation_energy_with_fermi_level_in_mid_gap_eV": 3.07, "growth_for_these_energies": {"favours_the_defect": "most", "chemical_potentials_from_elements_at_0_K_eV": {"Ge": -3.42, "Te": -1.83}, "in_equilibrium_with": ["O₂ gas at 1000 K and 1 bar", "solid BaGe₄O₉ from the Materials Project", "solid BaGeO₃ from OQMD"]}, "opposite_growth": {"chemical_potentials_from_elements_at_0_K_eV": {"Ge": -3.75, "Te": -1.23}, "in_equilibrium_with": ["solid BaTe₂O₆ from the Materials Project"], "adds_to_formation_energy_eV": 0.93}, "unpaired_electrons": {"0": 2, "-1": 1, "-2": 0}, "capture_of_a_carrier": {"charge_before": -1, "captures": "electron", "zero_phonon_line_eV": 2.6, "relaxation_energy_eV": 1.78, "mean_phonon_energy_meV": 64, "huang_rhys_factor": 27.9, "classical_barrier_to_nonradiative_capture_eV": 0.09, "emission_peak_if_radiative_eV": null, "emission_width_at_300_K_eV": null}}, "ground_state": {"method": "r²SCAN", "program": "our DFT code", "energy_above_hull_meV_per_atom": 0, "magnetic_order": "none"}, "notes_on_the_results": {"notes": ["Aligned by the mean electrostatic potential, HSE06's valence-band top lies 0.80 eV below r²SCAN's, and its conduction-band bottom 0.33 eV above r²SCAN's, whose gap is 3.89 eV with the supercell's settings. These values leave out spin–orbit coupling, which hardly changes the ground state's gap. Unless it is said below, a deep level stays put while those edges move, so its depth changes by that edge's shift.", "It isn't clear whether one of its orbitals shifts with a band edge from r²SCAN to HSE06, which leaves its level (+2/+1) unsettled.", "At a charge of −2, it has 6 O at 1.91 Å, where Te had 6 O at 1.93 Å. At a charge of −1, with one unpaired electron and 89% of the atoms' spin on two O, it has 6 O at 1.86 to 1.99 Å, where Te had 6 O at 1.93 Å. At a charge of 0, with two unpaired electrons and 91% of the atoms' spin on four O, it has 6 O at 1.84 to 1.94 Å, where Te had 6 O at 1.93 Å. At a charge of +1, with one unpaired electron and 91% of the atoms' spin on three O, it has 5 O at 1.78 to 1.91 Å, where Te had 6 O at 1.93 Å (of which 1 O is now 2.56 Å away), and lies 0.6 Å off the site, and one O atom has moved 1.0 Å towards the defect's site, and two O have formed a bond of 1.42 Å. At a charge of +2, it has 6 O at 1.79 to 2.08 Å, where Te had 6 O at 1.93 Å, and lies 0.4 Å off the site, and two O have formed a bond of 1.46 Å.", "At a charge of −1 the defect can capture an electron from the conduction-band bottom, which frees 2.60 eV. The atoms then move, by 3.0 amu^½ Å in mass-weighted distance, and give 1.78 eV to phonons, so the emission peaks at 0.82 eV. Of that relaxation, 0.38 eV is the correction for the cell's size, mostly for the ions' polarisation beyond it. The motion and its forces are only those within the cell. By the forces that set off that motion, the phonons' mean energy is 64 meV, and so the Huang–Rhys factor is 28. That makes the band 0.79 eV wide at half its height in the cold, and 0.86 eV at 300 K. The two states' parabolas cross 0.09 eV up, which is the classical barrier to capture without light. Any error in HSE06's gap passes into these energies. Stiff modes rule the phonons' mean energy, so the Huang–Rhys factor is a lower bound. By these energies so much of what the capture frees goes to phonons that it would hardly give light, so its peak and width are only for information. The electron is taken from its band's edge, though by this method it first traps itself in this crystal, by 0.48 eV, which would lower the zero-phonon line by as much. In our tests in GaN, this method's emission peaks were 0.15 to 0.9 eV too low.", "The energy at a charge of +2 turns on whether one of its orbitals shifts with a band edge from r²SCAN to HSE06, so neither that nor its levels are settled. At a charge of +1, but for the move of the valence-band top to HSE06's, holes are bound hardly more deeply than in the perfect crystal, if at all, and may lie on the host. So that charge isn't counted. A separate search, for the crystal's doping limits, found this defect lower, with a formation energy at the valence-band top of 17.61 eV at a charge of −4. So which charges are stable isn't settled, nor is any level or energy that this undercuts. Whether a charge more positive than 0 is stable isn't known, since that turns on an energy that this method can't give.", "These numbers aren't settled, and are only for information. The charges that came out stable are +2, +1, 0, −1 and −2. With the Fermi level at the valence-band top, the formation energy came out at 2.62 eV at a charge of +2 and 2.72 eV at +1. Counted from the valence-band top, the runs put the level (+2/+1) at 0.10 eV and the level (+1/0) at 1.17 eV.", "O₂ is taken as no richer than at 1000 K and 1 bar, and all else is at 0 K. With the Fermi level less than 0.98 eV below the conduction-band bottom its energy is below zero, so it would form until it had pushed the Fermi level back.", "Another form of this crystal is 3 meV per atom lower, so this one may be unstable to a distortion that this supercell can't hold."], "on_the_method": {"known_error": "This sort of defect wasn't checked systematically, but donors' levels deeper than 0.1 eV were 0.4 eV from measured ones on average, and anion vacancies' 0.6 eV; formation energies were 0.5 eV off for Schottky and Frenkel pairs, nearly all in halides, and a like calculation of neutral oxygen vacancies was 0.8 eV off."}}, "run_times": {"this_property": ["Our DFT code, r²SCAN single point (9 atoms, 81 k-points): 8 s on 4 vCPUs (Intel Xeon).", "Our DFT code, HSE06 single point with band energies (9 atoms, 4×4×4 k-mesh, bands at 1 k-point): 23 s on 16 vCPUs (AMD EPYC).", "Our DFT code, r²SCAN single point with band energies (9 atoms, 180 k-points, bands at 4 k-points): 15 s on 4 vCPUs (AMD EPYC).", "Our DFT code, r²SCAN DFPT Γ-point phonons, permittivity and Born charges with their ground state (9 atoms, 81 k-points, further k-points of its own for the field's response): 20 s on 16 vCPUs (AMD EPYC).", "pydefect, finite-size charge corrections, 22 runs: 2 to 3 s each on 4 vCPUs, summing to 49 s.", "Its runs, timed or not, include those on the perfect crystal, and any on an element, but not those behind its hull of competing phases."]}}